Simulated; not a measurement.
{"step": "AlHI* → AlH* + I*", "face": "Al₃Ti(110)", "about": "Part of a network of reactions for the thermal atomic layer deposition of Al3Ti on itself. The slab was cut from the crystal at rev-vdW-DF2's lattice (a = 3.833, c = 8.610 Å), and is 8.1 Å thick, with its lowest 57% of atoms held and Al outermost. In rev-vdW-DF2 it had the lowest surface energy of 23 endings of 9 low-index faces that aren't polar, each in its smallest cell, at chemical potentials midway between those of the film's equilibria with its two neighbouring solids. In rev-vdW-DF2's tests of this slab with Cl, CO and an adatom, a finer k-mesh than the energies' moved an energy of adsorption by up to 0.03 eV (1.9%), a wider cell (where the site was the same) by 0.007 eV (0.5%), and more held layers by 0.07 eV (4.5%), where the percentages are of those energies' mean size.", "method": "Plane-wave PAW DFT in our DFT code. rev-vdW-DF2 made the structures and vibrations, from starts that learned potentials proposed, and r²SCAN+rVV10, optB88-vdW and RPBE are single points on those structures. optB88-vdW is close kin to rev-vdW-DF2, so their agreement shows little, and RPBE has no dispersion, so it binds large fragments too weakly. A star marks what is adsorbed. Each fragment is alone in its cell on a clean face, where a film that grows is crowded and rough. Energies are electronic, with no zero-point energy unless they say so. The slab is Al66Ti18, with its lowest 48 atoms held, in a cell of 1.40 nm² by 25 Å, with a dipole correction. Its k-mesh is 2×2 shifted for structures and 3×3 shifted for energies, which are extrapolated from a Gaussian smearing of 0.2 eV. Each energy had a search for lower electronic states. rev-vdW-DF2's also tested for a magnet, and the other methods have spin only where it found one. Wavenumbers are with the slab held still, so by the reduced mass the stretch of a bond to one of its atoms is too low, by up to about half where that atom is much the lighter. Reactants and products are each at their lowest found, and apart, from runs that aren't among those timed here. Atoms count as bonded within 1.22 times the sum of their covalent radii plus 0.1 Å, and hollows of different stacking aren't told apart.", "search": "The learned potential PET-MAD began 18 scans and 40 guesses with the bonds half made, and refined the lowest, which it also tried at 24 other places. Another learned potential climbed from 32 copies of the lowest tops. DFT tried 2 of the lowest paths, and a lower one may exist. Moves between sites and conformers are taken to be faster than the step. One calculator jumped between all these structures, which is the likely cause of any warning on its trajectory's energy.", "known_errors": ["Against 15 barriers of small molecules on Ru, Rh, Ir and NiAl, derived from measurements (three are those of functionals that match molecular beams, one of them RPBE), the mean absolute error was 0.41 eV (46% of the mean size) in rev-vdW-DF2, 0.50 (55%) in r²SCAN+rVV10, 0.35 (39%) in optB88-vdW and 0.16 (18%) in RPBE. On average rev-vdW-DF2 put the 7 from the gas 0.56 eV (77%) too low, the 5 splittings on the surface 0.29 eV (31%) too low and the 3 recombinations 0.28 eV (22%) too high. In rev-vdW-DF2, 29 differences between them of over 0.2 eV (0.87 on average) were 58% off, and 86% had the right sign. So rev-vdW-DF2 missed our pass mark (0.2 eV and 25%, with differences under 50% off and 85% right in sign). RPBE met it. Trends between faces are barely tested. No measured case had a halogen, a precursor or a large ligand, or was on Mo or a silicide.", "In all 26 whole reactions that were checked against tabulated enthalpies (of metal halides, carbonyls and RuO₄), all four methods put the way from the gaseous precursor to the film too far uphill, by a mean 1.6 to 1.9 eV a molecule (47% to 57% of the mean size). Their spread doesn't show this error, and how it's shared among the steps is unknown.", "A random 162 steps were searched again on PET-MAD alone, about three times as hard and from another seed. In rev-vdW-DF2 its top was over 0.1 eV lower (about 14% of a typical barrier) in 24, and that much higher in 11. Only 10 of the lower ones were converged saddles that lead to the products, and those were at most 0.5 eV lower.", "As a test of the program alone, VASP made r²SCAN+rVV10 single points on the same structures for 1099 steps of smaller fragments without spin. Its barriers differed from our DFT code's by a mean 0.004 eV (0.6% of their mean size), and by at most 0.03."], "outcome": "The top is a saddle that was converged on DFT's forces, with a negative curvature along its mode. DFT relaxations from its two sides gave the structures before and after it. Those could stop at 0.05 eV/Å, so either may be a shelf and no true minimum.", "top_above_the_reactants_eV": {"rev-vdW-DF2": 0.1, "r²SCAN+rVV10": 0.16, "optB88-vdW": 0.11, "RPBE": 0.18, "range": "0.08 eV, 58% of their mean size (0.06 eV without RPBE)"}, "reaction_energy_eV": {"rev-vdW-DF2": 0.16, "r²SCAN+rVV10": 0.2, "optB88-vdW": 0.17, "RPBE": 0.21, "range": "0.05 eV, 27% of their mean size (0.04 eV without RPBE)", "signs": "agree"}, "rates": {"about": "By transition-state theory, at kT/h over the highest in free energy of the top and the two sides, with no tunnelling, diffusion or count of equivalent paths. Where two fragments meet, a constant is per site, and is to be multiplied by both coverages. The adsorbate's atoms vibrate harmonically on a rigid slab, with imaginary modes and those under 50 cm⁻¹ raised to that, which understates the entropy of what is loosely bound.", "°C": [200, 300, 400], "forward": {"rev-vdW-DF2_zero_point_change_to_the_top_eV": -0.02, "rev-vdW-DF2_prefactor_over_the_top_at_300_°C_per_s": "4.9e+12", "log10_rate_constant_per_s": {"rev-vdW-DF2": [11.8, 12.0, 12.1], "r²SCAN+rVV10": [11.2, 11.5, 11.7], "optB88-vdW": [11.7, 11.9, 12.1], "RPBE": [11.0, 11.4, 11.6], "range": [0.8, 0.6, 0.5], "range_without_RPBE": [0.6, 0.5, 0.4]}}, "backward": {"rev-vdW-DF2_zero_point_change_to_the_top_eV": 0.0, "rev-vdW-DF2_prefactor_over_the_top_at_300_°C_per_s": "1.2e+12", "log10_rate_constant_per_s": {"rev-vdW-DF2": [12.7, 12.6, 12.5], "r²SCAN+rVV10": [12.5, 12.4, 12.4], "optB88-vdW": [12.6, 12.5, 12.5], "RPBE": [12.4, 12.4, 12.3], "range": [0.3, 0.2, 0.2], "range_without_RPBE": [0.2, 0.2, 0.1]}}}, "in_rev-vdW-DF2": {"apart": {"AlHI*": "Al to 4 Al and 1 Ti; H to 1 Al", "AlH*": "Al to 4 Al and 1 Ti", "I*": "I to 2 Al"}, "along_the_path": {"before": {"eV_against_the_top_on_the_structures_mesh": -0.07, "parting_Al1–I3_Å": 2.77, "bonded": "Al to 4 Al and 1 Ti; I to 1 Al"}, "top": {"eV_against_the_top_on_the_structures_mesh": 0.0, "parting_Al1–I3_Å": 3.19, "bonded": "Al to 4 Al and 1 Ti; I to 2 Al"}, "after": {"eV_against_the_top_on_the_structures_mesh": -0.01, "parting_Al1–I3_Å": 3.61, "bonded": "Al to 4 Al and 1 Ti; I to 2 Al"}}, "at_the_top": {"bonds_to_the_slab_Å": {"Al1–Ti(s)": [2.6], "Al1–Al(s)": [2.89, 2.9, 2.91, 2.95], "I3–Al(s)": [2.78, 3.1]}, "own_bonds_Å": {"Al1–H2": 1.6, "Al1–I3": 3.19}, "bader_charge_e": -0.68, "bader_charges_e": {"Al1": 0.68, "H2": -0.69, "I3": -0.66}, "work_function_eV": {"clean": 4.3, "with_it": 4.55}, "d_band_centre_of_the_bonded_atoms_when_clean_eV": 1.23, "largest_move_of_a_slab_atom_Å": 0.08, "wavenumbers_cm-1": "26i 27 81 106 162 249 359 461 1835", "structure_Å": "Al1 0.00 0.00 1.32; H2 -0.52 0.16 2.82; I3 2.38 -1.71 2.58; Ti(s) 0.01 0.02 -1.29; Al(s) -1.39 -2.17 -0.01; Al(s) 1.40 2.19 0.00; Al(s) 1.38 -2.18 0.02; Al(s) -1.39 2.22 -0.04; Al(s) 4.10 -2.11 0.03"}}, "notes": ["In rev-vdW-DF2, r²SCAN+rVV10, optB88-vdW, RPBE the top lies below the reactants or the products, so the barrier is only the rise to the higher of those."], "run_times": ["a search for a fragment's poses with the learned potential PET-MAD (87 atoms): 156 s on 16 vCPUs (Intel Xeon).", "a search for a step's saddles with the learned potential PET-MAD (87 atoms): 756 s on 16 vCPUs (Intel Xeon).", "rev-vdW-DF2 search for a saddle and its ends in our DFT code, with the learned potential PET-MAD choosing the steps (87 atoms): 263 s on 16 vCPUs (AMD EPYC).", "rev-vdW-DF2 relaxation of a slab in our DFT code (84 atoms): 22 s on 16 vCPUs (AMD EPYC).", "rev-vdW-DF2 single point on a slab in our DFT code, with a search for lower electronic states, 3 runs (84 to 87 atoms): 16 to 228 s each on 16 vCPUs (AMD EPYC).", "r²SCAN+rVV10 single point on a slab in our DFT code, with a search for lower electronic states, 2 runs (84 to 87 atoms): 87 to 88 s each on 16 vCPUs (AMD EPYC).", "optB88-vdW single point on a slab in our DFT code, with a search for lower electronic states, 2 runs (84 to 87 atoms): 23 to 43 s each on 16 vCPUs (AMD EPYC).", "RPBE single point on a slab in our DFT code, with a search for lower electronic states, 2 runs (84 to 87 atoms): 21 to 24 s each on 16 vCPUs (AMD EPYC).", "searches for saddles and their ends with a learned potential, and not DFT (87 atoms): 6 s on one shared H100.", "rev-vdW-DF2 force constants of an adsorbate by finite differences in our DFT code (87 atoms): 151 s on 16 vCPUs (AMD EPYC)."]}